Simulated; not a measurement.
{"material": "amorphous SiO₂/largely crystalline HfO₂ with an oxide layer of 50% Gd and 50% Ge", "family": "dipole layers between amorphous silica and largely crystalline hafnia", "design": {"dopant": "Ge", "codopant": "Gd", "share": 50}, "added_cations_1e14_per_cm2": {"Gd": 3.63, "Ge": 3.63}, "method": "Learned potentials made this structure. NEP89 quenched the two films, and PET-MAD relaxed them, and then, with every mass set to 25 u, melted the middle of the stack at 5000 K, held it at 3200 K for 4.5 ps, cooled it to 1400 K in 9 ps and then to 100 K, and relaxed it. r²SCAN in VASP at 420 eV (PAW, Γ point, dipole correction) then relaxed it for up to 12 steps, towards 0.12 eV/Å. Atoms tagged 0 stayed where the potentials put them, and those tagged 2 moved as one body. A threshold shift is the vacuum step of a blank, which is the same stack with a layer of HfO₂, less this stack's. The learned potential is poor for open 4f shells, so it melted Y in place of Gd, and only the DFT relaxation tells the two apart. There Gd is trivalent, with its 4f electrons held in the core, so their levels are left out of the gap. Our DFT code has no PAW file of Eu, Gd or Yb with 4f in the core, so VASP calculated these cells. The undoped ones are our DFT code's.", "check_against_measurements": "This method missed its check: for six elements, differences between mean shifts were 0.32 V off, where 0.25 was allowed and predicting no change gives 0.44. That supports a large change's direction, and not its size. The other quantities are unchecked. Measured with Gd alone, in other stacks: about −0.35 V from a cap of unknown dose, though +0.11 V without the gate's silicon overlayer (Caraveo-Frescas et al., Applied Physics Letters, 2012). No measured shift was compared for Ge.", "limits": "There is no silicon channel, gate metal or fixed charge, and the layer was put at the interface by hand. The potentials have no explicit long-range electrostatics. PET-MAD's energies favour large dipoles more than r²SCAN's do, so it probably exaggerates differences between layers. The slab's free faces can set its gap. The melt's height is fixed by an assumed volume for each oxide, which the added thickness mostly repeats.", "note": "This is one small glass. Its step scatters from glass to glass by 0.6 to 1.2 V, depending on the layer, so only the mean of many is a prediction. A state's shares are of its weight inside VASP's PAW spheres, and another division would give other shares.", "zero_of_the_shifts": "The blank only adds HfO₂ to HfO₂, which should shift nothing, yet its vacuum step lies 0.26 ± 0.05 V from that of the stack with no layer, for an unknown cause. So the zero of these shifts is unsure by about that much, and those from the blank were mostly more negative than the measured ones.", "threshold_shift_of_all_cells_V": {"mean": -0.28, "standard_error": 0.069, "cells": 125, "mean_from_the_stack_with_no_layer": -0.024}, "r2SCAN": {"vacuum_step_hafnia_less_silica_eV": -1.134, "slab_gap_eV": 4.366, "highest_filled_state_shares": {"O": 0.95, "Si": 0.0, "Hf": 0.04, "Ge": 0.0, "Gd": 0.0}, "lowest_empty_state_shares": {"O": 0.31, "Si": 0.01, "Hf": 0.47, "Ge": 0.15, "Gd": 0.04}, "threshold_shift_V": -0.474, "largest_force_left_eV_per_angstrom": 0.342, "dopants": {"Gd": {"effective_coordination_number": 5.59, "oxygen_bond_angstrom": 2.287, "share_of_its_oxygens_on_Si": 0.39, "share_of_its_oxygens_on_Hf": 0.7}, "Ge": {"effective_coordination_number": 4.37, "oxygen_bond_angstrom": 1.798, "share_of_its_oxygens_on_Si": 0.25, "share_of_its_oxygens_on_Hf": 0.62}}, "Si_O_Si_bridges": 41, "oxygens_on_one_Si": 14, "O_O_bonds": 0}, "structure_from_the_learned_potentials": {"cell_angstrom": [10.5, 10.5, 29.0], "elements": "O O O Si O Si O Si O O O Si Si O Si O Si O O Si O O O Si Si O O O Si Si O Si O Si O Si O Si O Si O O Si O Si O O O O Si O O O O O O O O O O Si O Si O Si O O O O O Si O Hf Hf O Hf O O O O O O Hf O Hf Hf O Hf O Hf O O O O O Hf Hf Hf O O Hf O Hf O O O O Hf Hf O O O Hf O O O Hf O O Hf O O O Hf O O O O O O Hf O Hf O O O Hf O O Hf O O Hf O Ge O Gd Gd O Gd O O O Ge O O O O O O Ge Gd O O Ge O", "tags": "1110100110100011111010010000001110010101011001001011010100111100100011102221121221221211112211121112121211212121221211222122212121112122121212211111111111111111111111", "positions_angstrom": [[2.507, 5.825, 9.896], [4.476, 1.993, 11.691], [4.449, 0.241, 9.752], [3.048, 6.274, 8.438], [3.36, 5.344, 15.186], [3.704, 4.766, 5.973], [3.866, 1.414, 7.484], [4.417, 0.42, 11.358], [0.152, 6.753, 10.816], [5.513, 8.206, 5.359], [6.762, 5.287, 12.338], [8.765, 9.824, 6.291], [5.03, 0.634, 8.3], [2.208, 0.648, 5.535], [0.118, 9.762, 14.227], [5.685, 10.062, 11.983], [5.647, 7.251, 8.982], [8.527, 4.886, 14.319], [8.391, 1.632, 9.864], [8.962, 6.721, 6.482], [2.458, 7.646, 11.803], [8.94, 5.704, 7.762], [10.147, 10.12, 5.447], [1.645, 6.333, 11.189], [7.987, 1.631, 8.278], [7.657, 6.452, 5.512], [0.04, 3.918, 8.919], [5.44, 9.821, 7.409], [5.764, 9.775, 5.802], [8.961, 4.293, 8.559], [0.244, 8.838, 15.572], [6.196, 8.529, 11.527], [0.908, 1.409, 9.222], [3.611, 1.467, 5.883], [2.461, 5.691, 5.37], [9.29, 5.626, 15.551], [8.666, 0.412, 7.481], [8.672, 2.87, 10.872], [1.766, 6.825, 7.617], [0.664, 10.288, 9.066], [6.324, 6.992, 7.556], [8.248, 4.222, 10.025], [3.45, 3.274, 11.888], [6.371, 1.542, 8.351], [6.106, 6.777, 5.95], [7.653, 8.369, 12.099], [8.414, 3.063, 7.629], [5.112, 5.533, 5.547], [3.131, 10.264, 12.109], [1.471, 6.856, 6.008], [6.257, 8.468, 9.872], [1.603, 9.518, 10.191], [4.819, 0.511, 5.207], [1.644, 5.234, 12.382], [8.879, 8.308, 6.887], [4.316, 4.636, 11.666], [3.632, 4.993, 7.594], [3.628, 3.132, 5.561], [8.769, 2.12, 14.779], [10.255, 2.822, 11.23], [2.021, 9.181, 11.705], [5.202, 7.297, 11.971], [1.202, 9.896, 5.953], [1.726, 8.403, 5.474], [5.479, 5.742, 11.484], [1.096, 9.805, 7.558], [4.09, 7.516, 8.637], [7.354, 10.024, 5.474], [5.783, 5.895, 9.887], [2.268, 3.096, 10.738], [0.813, 2.854, 9.98], [10.402, 6.494, 5.741], [4.115, 9.412, 23.359], [9.372, 9.407, 23.371], [5.262, 0.659, 23.793], [3.044, 9.493, 19.573], [4.089, 0.822, 19.398], [0.336, 2.407, 21.975], [8.985, 9.814, 14.147], [5.587, 5.911, 21.974], [5.258, 4.162, 23.788], [4.148, 9.15, 17.932], [4.111, 5.908, 23.359], [8.118, 2.407, 21.788], [4.447, 2.999, 15.264], [1.453, 0.659, 22.257], [1.744, 5.817, 17.942], [2.982, 5.953, 19.616], [6.133, 3.053, 14.095], [8.179, 5.746, 19.687], [0.339, 9.409, 21.976], [8.113, 5.911, 21.788], [4.279, 5.916, 17.936], [9.526, 4.637, 16.815], [5.462, 7.49, 16.232], [1.448, 7.658, 22.253], [5.612, 4.074, 18.29], [2.946, 2.447, 19.591], [7.261, 7.645, 20.104], [2.822, 0.664, 23.732], [0.326, 4.44, 18.345], [0.015, 7.653, 23.786], [1.668, 4.769, 14.29], [5.258, 7.659, 23.79], [3.124, 3.222, 13.519], [1.274, 2.462, 18.32], [8.076, 0.659, 23.75], [5.597, 7.689, 18.391], [4.112, 2.408, 23.361], [6.866, 4.064, 20.139], [2.861, 5.905, 21.77], [1.492, 9.835, 18.162], [1.449, 4.157, 22.254], [2.867, 9.42, 21.772], [9.888, 6.31, 18.932], [5.593, 9.412, 21.98], [8.031, 2.323, 19.669], [6.771, 2.393, 18.105], [2.818, 4.16, 23.728], [9.37, 2.405, 23.371], [0.333, 5.906, 21.971], [9.47, 0.774, 19.442], [8.073, 7.66, 23.745], [6.703, 4.16, 22.27], [0.015, 4.156, 23.789], [7.129, 10.239, 15.972], [2.865, 2.407, 21.77], [1.641, 4.299, 20.115], [2.819, 7.661, 23.722], [7.008, 0.623, 20.206], [8.141, 9.517, 19.635], [0.288, 5.99, 14.99], [9.367, 5.905, 23.37], [9.331, 3.874, 19.568], [8.072, 4.158, 23.744], [8.122, 9.417, 21.789], [8.646, 8.992, 16.117], [0.019, 0.656, 23.792], [1.747, 7.713, 19.938], [6.707, 0.66, 22.274], [1.632, 0.734, 20.151], [5.592, 2.409, 21.981], [6.702, 7.66, 22.271], [6.778, 5.848, 18.284], [4.652, 6.003, 16.169], [0.66, 9.256, 12.704], [7.117, 0.892, 14.208], [5.394, 0.52, 17.438], [9.73, 9.765, 9.522], [9.512, 8.468, 11.131], [9.309, 8.932, 18.052], [4.304, 7.598, 19.935], [6.718, 9.361, 18.287], [10.362, 1.882, 15.389], [4.14, 2.774, 17.356], [5.634, 4.52, 16.153], [7.866, 2.746, 12.256], [10.099, 1.003, 16.911], [8.55, 7.023, 15.95], [0.967, 3.238, 15.342], [0.51, 0.804, 18.49], [0.674, 7.783, 17.815], [4.167, 4.096, 19.725], [0.781, 0.72, 14.389], [7.365, 4.045, 13.386], [5.0, 1.159, 15.325]]}, "structure_after_r2SCAN": {"cell_angstrom": [10.5, 10.5, 29.0], "elements": "O O O Si O Si O Si O O O Si Si O Si O Si O O Si O O O Si Si O O O Si Si O Si O Si O Si O Si O Si O O Si O Si O O O O Si O O O O O O O O O O Si O Si O Si O O O O O Si O Hf Hf O Hf O O O O O O Hf O Hf Hf O Hf O Hf O O O O O Hf Hf Hf O O Hf O Hf O O O O Hf Hf O O O Hf O O O Hf O O Hf O O O Hf O O O O O O Hf O Hf O O O Hf O O Hf O O Hf O Ge O Gd Gd O Gd O O O Ge O O O O O O Ge Gd O O Ge O", "tags": "1110100110100011111010010000001110010101011001001011010100111100100011102221121221221211112211121112121211212121221211222122212121112122121212211111111111111111111111", "positions_angstrom": [[2.458, 5.84, 9.876], [4.393, 1.959, 11.732], [4.425, 0.243, 9.74], [3.048, 6.274, 8.438], [3.313, 5.599, 14.756], [3.704, 4.766, 5.973], [3.866, 1.414, 7.484], [4.312, 0.4, 11.334], [0.016, 6.792, 10.627], [5.513, 8.206, 5.359], [6.71, 5.21, 12.318], [8.765, 9.824, 6.291], [5.03, 0.634, 8.3], [2.208, 0.648, 5.535], [-0.098, 10.151, 13.861], [5.581, 10.033, 11.958], [5.646, 7.222, 8.987], [8.658, 5.254, 13.914], [8.392, 1.607, 9.846], [8.962, 6.721, 6.482], [2.252, 7.663, 11.767], [8.94, 5.704, 7.762], [10.147, 10.12, 5.447], [1.486, 6.373, 11.066], [7.987, 1.631, 8.278], [7.657, 6.452, 5.512], [0.04, 3.918, 8.919], [5.44, 9.821, 7.409], [5.764, 9.775, 5.802], [8.961, 4.293, 8.559], [0.066, 9.243, 15.191], [6.091, 8.463, 11.57], [0.863, 1.417, 9.184], [3.611, 1.467, 5.883], [2.461, 5.691, 5.37], [9.211, 5.987, 15.258], [8.666, 0.412, 7.481], [8.636, 2.859, 10.838], [1.766, 6.825, 7.617], [0.665, 10.295, 9.043], [6.324, 6.992, 7.556], [8.239, 4.223, 10.007], [3.373, 3.274, 11.827], [6.371, 1.542, 8.351], [6.106, 6.777, 5.95], [7.502, 8.338, 12.236], [8.414, 3.063, 7.629], [5.112, 5.533, 5.547], [3.052, 10.24, 12.101], [1.471, 6.856, 6.008], [6.286, 8.418, 9.908], [1.729, 9.556, 10.044], [4.819, 0.511, 5.207], [1.383, 5.261, 12.235], [8.879, 8.308, 6.887], [4.241, 4.613, 11.598], [3.632, 4.993, 7.594], [3.628, 3.132, 5.561], [8.427, 2.646, 14.525], [10.215, 2.809, 11.218], [1.92, 9.218, 11.595], [5.074, 7.235, 11.928], [1.202, 9.896, 5.953], [1.726, 8.403, 5.474], [5.456, 5.675, 11.47], [1.096, 9.805, 7.558], [4.09, 7.516, 8.637], [7.354, 10.024, 5.474], [5.772, 5.857, 9.868], [2.234, 3.085, 10.669], [0.773, 2.841, 9.961], [10.402, 6.494, 5.741], [3.96, 9.611, 22.82], [9.217, 9.606, 22.832], [5.107, 0.858, 23.254], [2.89, 9.685, 19.081], [3.92, 1.015, 18.99], [0.181, 2.606, 21.436], [8.778, 10.178, 13.762], [5.433, 6.11, 21.435], [5.103, 4.361, 23.25], [4.093, 9.344, 17.519], [3.956, 6.108, 22.82], [7.963, 2.606, 21.25], [4.31, 3.143, 14.984], [1.298, 0.858, 21.718], [1.64, 5.938, 17.449], [2.846, 6.161, 19.117], [5.994, 3.193, 13.892], [8.089, 5.941, 19.175], [0.184, 9.608, 21.437], [7.958, 6.11, 21.249], [4.165, 6.166, 17.462], [9.23, 4.92, 16.482], [5.436, 7.717, 15.783], [1.293, 7.857, 21.714], [5.483, 4.309, 17.898], [2.812, 2.662, 19.044], [7.108, 7.852, 19.597], [2.667, 0.863, 23.193], [0.204, 4.624, 17.863], [-0.14, 7.852, 23.248], [1.536, 5.016, 14.138], [5.103, 7.858, 23.251], [2.914, 3.31, 13.413], [1.092, 2.636, 17.821], [7.921, 0.858, 23.211], [5.501, 7.869, 17.96], [3.958, 2.608, 22.822], [6.737, 4.274, 19.639], [2.706, 6.105, 21.231], [1.416, 10.062, 17.614], [1.294, 4.356, 21.715], [2.712, 9.619, 21.233], [9.798, 6.521, 18.467], [5.438, 9.611, 21.441], [7.9, 2.526, 19.166], [6.622, 2.648, 17.635], [2.664, 4.359, 23.189], [9.215, 2.604, 22.832], [0.178, 6.105, 21.432], [9.318, 0.99, 18.996], [7.918, 7.859, 23.206], [6.548, 4.359, 21.732], [-0.14, 4.355, 23.25], [7.031, 10.676, 15.583], [2.711, 2.606, 21.232], [1.484, 4.479, 19.595], [2.664, 7.86, 23.183], [6.843, 0.803, 19.639], [8.03, 9.715, 19.154], [0.306, 6.365, 14.945], [9.212, 6.104, 22.831], [9.19, 4.074, 19.076], [7.917, 4.357, 23.206], [7.967, 9.616, 21.25], [8.495, 9.394, 15.826], [-0.136, 0.855, 23.253], [1.622, 7.921, 19.405], [6.553, 0.859, 21.735], [1.466, 0.918, 19.63], [5.437, 2.608, 21.442], [6.548, 7.859, 21.732], [6.65, 6.051, 17.829], [4.645, 6.221, 15.703], [0.509, 9.464, 12.458], [6.757, 1.038, 13.693], [5.315, 0.71, 17.083], [9.749, 9.769, 9.544], [9.306, 8.438, 11.089], [9.307, 9.206, 17.683], [4.183, 7.769, 19.474], [6.756, 9.449, 17.664], [10.057, 2.244, 15.059], [3.944, 2.99, 17.037], [5.535, 4.689, 15.804], [7.723, 2.722, 12.129], [9.817, 1.176, 16.466], [8.505, 7.41, 15.615], [0.695, 3.575, 15.199], [0.361, 0.967, 18.033], [0.575, 7.949, 17.196], [4.01, 4.334, 19.281], [0.448, 1.173, 13.928], [7.501, 4.016, 13.421], [4.752, 1.283, 14.975]]}, "run_times": ["melt and quench of 2 cells with the learned potential PET-MAD, 64 runs (166 atoms): 2,104 to 4,694 s each on 4 vCPUs (AMD EPYC, Intel Xeon).", "r²SCAN relaxation in VASP, 128 runs (166 atoms): 551 to 18,823 s each on 16 vCPUs (AMD EPYC, Intel Xeon).", "HSE06 single point in VASP, 4 runs (166 atoms): 1,430 to 2,333 s each on 16 vCPUs (AMD EPYC, Intel Xeon)."]}